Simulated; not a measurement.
{"material": "P4/mmm MnGa(101) on P4₂/mnm FeF₂(101)", "family": "metals on semiconductors and insulators", "design": {"substrate": "FeF2", "film": "MnGa", "fit": 1}, "method": "One abrupt interface between two stoichiometric slabs in vacuum, at 0 K, with the film strained to the substrate. Indices are on the axes of each space group's standard setting. Each crystal was relaxed beforehand in r²SCAN+rVV10 in VASP. The learned potential PET-MAD ranked its faces and endings, and with D3 chose the arrangement, and but for magnetic metals and some other magnets set the film's thinning and inner displacements and each slab's far face, which DFT holds as they are. r²SCAN+rVV10 in our DFT code (PAW, 480 eV, dipole correction) relaxed up to 6 Å on each side of the interface, and the same atoms of each slab alone, for up to three pairs of endings. The values are those of the pair with the highest work of separation less the cost of its two cuts, which is the potential's less what the bare slabs gain in DFT. Band edges are those of the unstrained bulk crystals in HSE06, plus any spin–orbit shift from r²SCAN in VASP, lined up by the atoms' potentials in each slab's middle, and followed to the interface along any field there.", "check_against_measurements": {"summary": "The barriers were compared with published measurements on 249 pairs, whatever face was measured and with a pair's two barriers related by its measured gap, and were 0.45 eV off for electrons and 0.53 for holes (root mean square), with the largest misses on wide gaps. Their differences between two substrates under one metal beat predicting none, though for electrons only narrowly without the gaps of over 5 eV, but those between two metals on one substrate didn't: they were 0.44 eV off against 0.38, though 70% of those measured at 0.2 eV or more had the right sign. The works were compared with those of 62 pairs, mostly from liquid drops on ceramics or glass and then raised by 28% (the median by which the solid metals' calculated surface energies exceed their liquids' measured surface tensions), and were 0.76 J/m² too high on average, most of all on nitrides, SiC and diamond, and their differences were worse than predicting none (1.04 against 0.54 J/m²). The dipole is unchecked. Where two metals' barriers were calculated to differ by 0.65 eV or more, the measured difference was typically a third of that, so a ranking of metals is the calculation's, and may not hold in real contacts. The 25 electron barriers that were calculated at 0.6 eV or less, with 1.5 eV or more for holes, were 0.5 eV too low on average. About a fifth of the library was added after this comparison: most of its magnets, ordered alloys and semimetals, every crystal of over 24 atoms, and those with Pr, Nd or a noble gas. Eleven electron barriers with those metals, seven of them Cr's, were then 0.77 eV off, or 0.43 without Cr on BN, which was 2.2 eV too low. Three more were stopped unfinished.", "properties": {"electron barrier": {"bar": "missed, with an error in a change of substrate of 0.63 eV, against a bar of 0.40 and 1.31 for predicting no change", "least_change_taken_as_resolved": "0.65 eV"}, "hole barrier": {"bar": "missed, with an error in a change of substrate of 0.80 eV, against a bar of 0.40 and 1.71 for predicting no change", "least_change_taken_as_resolved": "0.8 eV"}}, "failed": {"a barrier's change between two metals on one substrate": "an error of 0.44 eV, against a bar of 0.40 and 0.38 for predicting no change", "work of separation": "an error in a change of 1.04 J/m², against a bar of 0.45 and 0.54 for predicting no change"}}, "warnings": ["r²SCAN often makes a magnetic metal's moments too large, as it may MnGa's.", "HSE06 can miss a magnet's gap by over 1 eV. It makes those of iron(III)'s and chromium(III)'s oxides too wide, and those of manganese(II)'s compounds too narrow.", "Only one relative direction of the two magnets' spins was tried.", "Nothing tests how far the two crystals would react in time, or whether this interface could be grown. Other faces, endings or oxygen contents can give very different values."], "caution": "Some of these results are doubtful; see the notes after them.", "substrate": {"formula": "FeF2", "space_group": "P4_2/mnm", "lattice_lengths_A": [4.618, 4.618, 3.331], "face": "(101)", "cells_in_the_ending": 1, "outer_planes_before_relaxing": "F₂, Fe₂ at 0.8 Å, F₂ at 1.6 Å, F₂ at 2.7 Å", "on_the_relaxed_bare_face": "each element's outermost atom lies at a depth of 0.0 Å for F and 0.8 Å for Fe", "space_group_note": "The group is that without the spins. The cell was relaxed in a magnetic order of lower symmetry.", "hse06_gap_eV": 3.71, "r2scan_rvv10_gap_without_spin_orbit_coupling_eV": 1.29, "spin_orbit_coupling_included": false, "bare_ionisation_energy_eV": 5.98, "bare_electron_affinity_eV": 2.27}, "film": {"formula": "MnGa", "space_group": "P4/mmm", "lattice_lengths_A": [2.766, 2.766, 3.642], "face": "(101)", "cells_in_the_ending": 1, "outer_planes_before_relaxing": "Mn₂Ga₂, Mn₂Ga₂ at 2.2 Å", "on_the_relaxed_bare_face": "each element's outermost atom lies at a depth of 0.0 Å for Ga and 0.1 Å for Mn", "note": "The lattice lengths are the unstrained crystal's, and the bare levels the strained film's.", "bare_work_function_eV": 4.6}, "fit": "2 cells of MnGa(101) on 2 of FeF₂(101), with [010] along [10-1], in 52.6 Å² and 156 atoms; the film is strained by +2.9% and +1.0% in the plane and −2.2% along its normal", "values": {"electron_barrier_eV": 2.08, "hole_barrier_eV": 1.63, "work_of_separation_J_per_m2": 1.06, "shortest_distance_across_A": 2.08, "interface_dipole_eV": 0.25}, "standard_errors": {}, "definitions": {"electron_barrier_eV": "The substrate's conduction edge less the Fermi level.", "hole_barrier_eV": "The Fermi level less the substrate's valence edge.", "work_of_separation_J_per_m2": "The energy to part the interface into two relaxed slabs, with the film still strained.", "shortest_distance_across_A": "The shortest distance between an atom of the substrate and one of the film.", "interface_dipole_eV": "How far joining raises the film's levels against the substrate's, from where a common vacuum level puts them."}, "search": ["the learned potential PET-MAD, with D3's dispersion, relaxed 32 placings, and has a work of separation of 1.81 J/m² for this one", "FeF₂ ends, before relaxing and in one cell of its face, in F₂, Fe₂ at 0.8 Å, F₂ at 1.6 Å, F₂ at 2.7 Å", "MnGa ends, before relaxing and in one cell of its face, in Mn₂Ga₂, Mn₂Ga₂ at 2.2 Å", "MnGa's (101) is (111) on the fcc-like axes that are often used for it", "the potential has no spin, and was given Zn in place of Fe and V in place of Mn", "in the search, magnetic MnGa kept its bulk's structure throughout"], "other_endings": [], "bonding": "shortest distance across 2.08 Å (Mn–F, the film's atom first); contacts within 1.17 times their covalent radii and 0.7 Å of both atoms' shortest: Mn–F 7.6 per nm² at 2.08–2.11 Å, Ga–Fe 7.6 per nm² at 2.63–2.68 Å", "magnetism": ["bulk FeF₂ is antiferromagnetic, with 3.7 µB on Fe, which came lowest from 7 collinear starts in VASP's r²SCAN before it was relaxed; longer and non-collinear orders weren't tried, and the real crystal's may differ", "in our DFT code's spheres, which differ from VASP's, its magnetic atoms nearest the interface have 3.3 to 3.4 µB on Fe, against 3.3 µB on Fe at the bare face; inside the slab they have 3.4 µB on Fe", "FeF₂'s cells are counted as magnetic ones, and its slab's moments needn't cancel", "bulk MnGa is antiferromagnetic, with 3.4 µB on Mn, which came lowest from 6 collinear starts in VASP's r²SCAN before it was relaxed, by 32 meV for each magnetic atom; longer and non-collinear orders weren't tried, and the real crystal's may differ", "in our DFT code's spheres, which differ from VASP's, its magnetic atoms nearest the interface have 3.5 µB on Mn, against 4.0 µB on Mn at the bare face; inside the slab they have 3.5 µB on Mn", "MnGa's cells are counted as magnetic ones, and its slab's moments needn't cancel", "with spins started as in the bulk, the joined cell has −0.1 µB, and its parts 0.0"], "moments_of_the_structures_atoms_bohr_magnetons": [0.01, -0.01, 3.32, -3.32, -0.01, 0.01, -0.03, 0.03, 3.39, -3.39, -0.02, 0.02, -0.01, 0.01, 3.38, -3.38, -0.0, 0.0, -0.0, 0.0, 3.38, -3.38, -0.0, 0.0, -0.0, 0.0, 3.38, -3.38, -0.0, 0.0, -0.0, 0.0, 3.38, -3.38, -0.0, 0.0, -0.01, 0.01, 3.39, -3.39, -0.01, 0.0, -0.01, 0.01, 3.43, -3.42, 0.01, -0.01, -0.0, 0.0, 3.29, -3.3, 0.05, 0.01, 0.01, -0.01, 3.32, -3.32, -0.01, 0.01, -0.03, 0.03, 3.39, -3.39, -0.02, 0.02, -0.01, 0.01, 3.38, -3.38, -0.0, 0.0, -0.0, 0.0, 3.38, -3.38, -0.0, 0.0, -0.0, 0.0, 3.38, -3.38, -0.0, 0.0, -0.0, 0.0, 3.38, -3.38, -0.0, 0.0, -0.01, 0.01, 3.39, -3.39, -0.0, 0.01, -0.01, 0.01, 3.42, -3.42, 0.01, -0.01, -0.02, 0.02, 3.37, -3.36, -0.01, -0.05, 3.9, 0.02, -3.9, -0.02, 3.49, -0.0, -3.49, 0.0, 3.46, -0.0, -3.46, 0.0, 3.48, -0.0, -3.48, -0.0, 3.48, 0.01, -3.48, -0.01, 3.5, -0.08, -3.5, 0.05, 3.9, 0.02, -3.9, -0.02, 3.49, -0.0, -3.49, 0.0, 3.46, -0.0, -3.46, 0.0, 3.48, 0.0, -3.48, -0.0, 3.46, -0.0, -3.48, -0.01, 3.5, -0.01, -3.5, 0.04], "structure": {"cell_A": [[0.0, 5.694, 0.0], [-9.237, 0.0, 0.0], [0.0, 0.0, 50.4]], "symbols": "F F Fe Fe F F F F Fe Fe F F F F Fe Fe F F F F Fe Fe F F F F Fe Fe F F F F Fe Fe F F F F Fe Fe F F F F Fe Fe F F F F Fe Fe F F F F Fe Fe F F F F Fe Fe F F F F Fe Fe F F F F Fe Fe F F F F Fe Fe F F F F Fe Fe F F F F Fe Fe F F F F Fe Fe F F F F Fe Fe F F Mn Ga Mn Ga Mn Ga Mn Ga Mn Ga Mn Ga Mn Ga Mn Ga Mn Ga Mn Ga Mn Ga Mn Ga Mn Ga Mn Ga Mn Ga Mn Ga Mn Ga Mn Ga Mn Ga Mn Ga Mn Ga Mn Ga Mn Ga Mn Ga", "substrate_atoms": 108, "positions_from_the_learned_potential_A": [[-3.26, 2.62, 7.49], [-3.68, 5.47, 7.49], [-4.47, 3.9, 8.28], [-2.46, 1.06, 8.28], [-1.38, 5.05, 8.97], [-0.93, 2.2, 8.97], [-3.22, 0.87, 10.13], [-3.7, 3.71, 10.12], [-4.66, 2.07, 10.83], [-2.27, 4.92, 10.83], [-1.4, 3.28, 11.63], [-0.91, 0.43, 11.64], [-3.23, 4.87, 12.64], [-3.7, 2.02, 12.64], [-4.62, 0.3, 13.46], [-2.31, 3.15, 13.46], [-1.39, 1.43, 14.27], [-0.92, 4.28, 14.27], [-3.23, 2.92, 15.34], [-3.7, 0.07, 15.34], [-4.62, 4.05, 16.16], [-2.31, 1.2, 16.16], [-1.39, 5.18, 16.97], [-0.92, 2.33, 16.97], [-3.23, 0.97, 18.05], [-3.7, 3.82, 18.05], [-4.62, 2.1, 18.86], [-2.31, 4.95, 18.86], [-1.39, 3.23, 19.67], [-0.92, 0.38, 19.67], [-3.23, 4.72, 20.75], [-3.7, 1.87, 20.75], [-4.62, 0.15, 21.56], [-2.31, 3.0, 21.56], [-1.39, 1.28, 22.37], [-0.92, 4.13, 22.37], [-3.23, 2.77, 23.45], [-3.7, 5.61, 23.45], [-4.62, 3.9, 24.26], [-2.31, 1.05, 24.26], [-1.39, 5.02, 25.08], [-0.92, 2.18, 25.08], [-3.2, 0.91, 26.13], [-3.73, 3.74, 26.13], [-4.66, 2.06, 26.85], [-2.29, 4.96, 26.85], [-1.41, 3.3, 27.68], [-0.92, 0.45, 27.79], [-3.28, 4.87, 28.68], [-3.74, 2.01, 28.71], [-4.52, 0.38, 29.61], [-2.42, 3.23, 29.4], [-1.36, 1.7, 30.17], [-1.07, 4.48, 30.15], [-7.87, 2.62, 7.49], [-8.3, 5.47, 7.49], [-9.09, 3.9, 8.28], [-7.08, 1.06, 8.28], [-6.0, 5.05, 8.97], [-5.55, 2.2, 8.97], [-7.84, 0.87, 10.13], [-8.32, 3.71, 10.12], [-0.04, 2.07, 10.83], [-6.89, 4.92, 10.83], [-6.02, 3.28, 11.63], [-5.53, 0.43, 11.64], [-7.85, 4.87, 12.64], [-8.32, 2.02, 12.64], [-0.0, 0.3, 13.46], [-6.93, 3.15, 13.46], [-6.01, 1.43, 14.27], [-5.54, 4.28, 14.27], [-7.85, 2.92, 15.34], [-8.32, 0.07, 15.34], [-0.0, 4.05, 16.16], [-6.93, 1.2, 16.16], [-6.01, 5.18, 16.97], [-5.54, 2.33, 16.97], [-7.85, 0.97, 18.05], [-8.32, 3.82, 18.05], [-0.0, 2.1, 18.86], [-6.93, 4.95, 18.86], [-6.01, 3.23, 19.67], [-5.54, 0.38, 19.67], [-7.85, 4.72, 20.75], [-8.32, 1.87, 20.75], [-0.0, 0.15, 21.56], [-6.93, 3.0, 21.56], [-6.01, 1.28, 22.37], [-5.54, 4.13, 22.37], [-7.85, 2.77, 23.45], [-8.32, 5.61, 23.45], [-0.0, 3.9, 24.26], [-6.93, 1.05, 24.26], [-6.01, 5.02, 25.08], [-5.54, 2.18, 25.08], [-7.82, 0.91, 26.13], [-8.34, 3.74, 26.13], [-0.04, 2.06, 26.85], [-6.91, 4.95, 26.85], [-6.03, 3.3, 27.68], [-5.54, 0.45, 27.79], [-7.9, 4.87, 28.69], [-8.36, 2.01, 28.71], [-9.13, 0.38, 29.61], [-7.04, 3.23, 29.41], [-5.98, 1.7, 30.17], [-5.68, 4.48, 30.15], [-0.32, 4.53, 42.91], [-2.63, 0.26, 42.91], [-4.94, 4.53, 42.91], [-7.25, 0.26, 42.91], [-7.87, 4.53, 40.76], [-0.94, 0.26, 40.76], [-3.25, 4.53, 40.76], [-5.56, 0.26, 40.76], [-6.18, 4.53, 38.6], [-8.48, 0.26, 38.6], [-1.56, 4.53, 38.6], [-3.87, 0.26, 38.6], [-4.49, 4.53, 36.45], [-6.8, 0.26, 36.45], [-9.1, 4.53, 36.45], [-2.18, 0.26, 36.45], [-2.8, 4.53, 34.29], [-5.11, 0.26, 34.29], [-7.41, 4.53, 34.29], [-0.49, 0.26, 34.29], [-1.11, 4.53, 32.14], [-3.42, 0.26, 32.14], [-5.73, 4.53, 32.14], [-8.03, 0.26, 32.14], [-0.32, 1.68, 42.91], [-2.63, 3.11, 42.91], [-4.94, 1.68, 42.91], [-7.25, 3.11, 42.91], [-7.87, 1.68, 40.76], [-0.94, 3.11, 40.76], [-3.25, 1.68, 40.76], [-5.56, 3.11, 40.76], [-6.18, 1.68, 38.6], [-8.48, 3.11, 38.6], [-1.56, 1.68, 38.6], [-3.87, 3.11, 38.6], [-4.49, 1.68, 36.45], [-6.8, 3.11, 36.45], [-9.1, 1.68, 36.45], [-2.18, 3.11, 36.45], [-2.8, 1.68, 34.29], [-5.11, 3.11, 34.29], [-7.41, 1.68, 34.29], [-0.49, 3.11, 34.29], [-1.11, 1.68, 32.14], [-3.42, 3.11, 32.14], [-5.73, 1.68, 32.14], [-8.03, 3.11, 32.14]], "relaxed_positions_A": [[-3.26, 2.62, 7.49], [-3.68, 5.47, 7.49], [-4.47, 3.9, 8.28], [-2.46, 1.06, 8.28], [-1.38, 5.05, 8.97], [-0.93, 2.2, 8.97], [-3.22, 0.87, 10.13], [-3.7, 3.71, 10.12], [-4.66, 2.07, 10.83], [-2.27, 4.92, 10.83], [-1.4, 3.28, 11.63], [-0.91, 0.43, 11.64], [-3.23, 4.87, 12.64], [-3.7, 2.02, 12.64], [-4.62, 0.3, 13.46], [-2.31, 3.15, 13.46], [-1.39, 1.43, 14.27], [-0.92, 4.28, 14.27], [-3.23, 2.92, 15.34], [-3.7, 0.07, 15.34], [-4.62, 4.05, 16.16], [-2.31, 1.2, 16.16], [-1.39, 5.18, 16.97], [-0.92, 2.33, 16.97], [-3.23, 0.97, 18.05], [-3.7, 3.82, 18.05], [-4.62, 2.1, 18.86], [-2.31, 4.95, 18.86], [-1.39, 3.23, 19.67], [-0.92, 0.38, 19.67], [-3.23, 4.72, 20.75], [-3.7, 1.87, 20.75], [-4.62, 0.15, 21.56], [-2.31, 3.0, 21.56], [-1.39, 1.28, 22.37], [-0.92, 4.13, 22.37], [-3.23, 2.77, 23.45], [-3.7, 5.61, 23.45], [-4.62, 3.9, 24.26], [-2.31, 1.05, 24.26], [-1.39, 5.02, 25.08], [-0.92, 2.18, 25.08], [-3.23, 0.87, 26.14], [-3.68, 3.71, 26.14], [-4.64, 2.01, 26.96], [-2.27, 4.87, 26.97], [-1.43, 3.13, 27.74], [-0.86, 0.28, 27.75], [-3.3, 4.71, 28.77], [-3.65, 1.87, 28.78], [-4.42, 0.23, 29.78], [-2.48, 3.07, 29.74], [-1.27, 1.49, 30.17], [-1.05, 4.33, 30.13], [-7.87, 2.62, 7.49], [-8.3, 5.47, 7.49], [-9.09, 3.9, 8.28], [-7.08, 1.06, 8.28], [-6.0, 5.05, 8.97], [-5.55, 2.2, 8.97], [-7.84, 0.87, 10.13], [-8.32, 3.71, 10.12], [-0.04, 2.07, 10.83], [-6.89, 4.92, 10.83], [-6.02, 3.28, 11.63], [-5.53, 0.43, 11.64], [-7.85, 4.87, 12.64], [-8.32, 2.02, 12.64], [0.0, 0.3, 13.46], [-6.93, 3.15, 13.46], [-6.01, 1.43, 14.27], [-5.54, 4.28, 14.27], [-7.85, 2.92, 15.34], [-8.32, 0.07, 15.34], [0.0, 4.05, 16.16], [-6.93, 1.2, 16.16], [-6.01, 5.18, 16.97], [-5.54, 2.33, 16.97], [-7.85, 0.97, 18.05], [-8.32, 3.82, 18.05], [0.0, 2.1, 18.86], [-6.93, 4.95, 18.86], [-6.01, 3.23, 19.67], [-5.54, 0.38, 19.67], [-7.85, 4.72, 20.75], [-8.32, 1.87, 20.75], [0.0, 0.15, 21.56], [-6.93, 3.0, 21.56], [-6.01, 1.28, 22.37], [-5.54, 4.13, 22.37], [-7.85, 2.77, 23.45], [-8.32, 5.61, 23.45], [0.0, 3.9, 24.26], [-6.93, 1.05, 24.26], [-6.01, 5.02, 25.08], [-5.54, 2.18, 25.08], [-7.85, 0.86, 26.14], [-8.31, 3.71, 26.15], [-0.02, 2.01, 26.99], [-6.91, 4.86, 26.99], [-6.05, 3.13, 27.73], [-5.5, 0.29, 27.72], [-7.92, 4.63, 28.82], [-8.24, 1.78, 28.82], [-9.07, 0.2, 29.83], [-7.06, 3.04, 29.78], [-5.9, 1.45, 30.12], [-5.65, 4.34, 30.15], [-0.42, 4.48, 43.12], [-2.73, 0.21, 43.12], [-5.04, 4.48, 43.12], [-7.34, 0.21, 43.12], [-7.96, 4.48, 40.97], [-1.04, 0.21, 40.97], [-3.35, 4.48, 40.97], [-5.66, 0.21, 40.97], [-6.27, 4.48, 38.81], [-8.58, 0.21, 38.81], [-1.66, 4.48, 38.81], [-3.97, 0.21, 38.81], [-4.54, 4.48, 36.64], [-6.86, 0.21, 36.63], [-9.16, 4.48, 36.64], [-2.24, 0.21, 36.62], [-2.82, 4.47, 34.47], [-5.11, 0.2, 34.44], [-7.43, 4.48, 34.46], [-0.48, 0.2, 34.44], [-1.1, 4.47, 32.24], [-3.43, 0.21, 32.24], [-5.72, 4.45, 32.23], [-8.02, 0.21, 32.26], [-0.42, 1.64, 43.12], [-2.73, 3.06, 43.12], [-5.04, 1.64, 43.12], [-7.34, 3.06, 43.12], [-7.96, 1.64, 40.97], [-1.04, 3.06, 40.97], [-3.35, 1.64, 40.97], [-5.66, 3.06, 40.97], [-6.27, 1.64, 38.81], [-8.58, 3.06, 38.81], [-1.66, 1.64, 38.81], [-3.97, 3.06, 38.81], [-4.54, 1.63, 36.64], [-6.86, 3.06, 36.63], [-9.16, 1.63, 36.64], [-2.24, 3.06, 36.63], [-2.81, 1.62, 34.47], [-5.11, 3.05, 34.43], [-7.42, 1.63, 34.46], [-0.5, 3.05, 34.44], [-1.09, 1.62, 32.25], [-3.4, 3.03, 32.26], [-5.73, 1.62, 32.22], [-8.04, 3.06, 32.23]], "largest_force_eV_per_A": 0.074}, "notes_on_the_results": {"known_limit": "Against measurements of liquid metals on crystals with a gap, this method's works of separation did worse than predicting no change. They are those of ideal, clean faces, and can be many times the measured ones, above all on diamond, SiC and nitrides. ", "warnings": ["The slab of FeF₂ carries a field, by which its levels are put 0.22 eV higher at the interface than in its middle. The values are less sure for that.", "FeF₂'s d shells can be filled in several ways of nearly equal energy, and no lower one was sought, in the bulk or in a slab. Its gap and the work are less sure for that.", "Real MnGa of this structure is a ferromagnet (arXiv:1309.0298), unlike this order."]}, "run_times": ["structure search with the learned potential PET-MAD and D3 (156 atoms): 370 s on 16 vCPUs (AMD EPYC).", "r²SCAN+rVV10 potentials and edges of a bulk crystal in our DFT code (6 atoms): 6 s on 16 vCPUs (AMD EPYC).", "HSE06 band edges of a bulk crystal in our DFT code (6 atoms): 11 s on 16 vCPUs (AMD EPYC).", "r²SCAN+rVV10 relaxation of a slab in our DFT code, 3 runs (48 to 156 atoms): 92 to 3,941 s each on 16 vCPUs (AMD EPYC, Intel Xeon).", "r²SCAN+rVV10 single point of a slab in our DFT code, 2 runs (108 to 156 atoms): 545 to 1,818 s each on 60 vCPUs (Intel Xeon).", "r²SCAN+rVV10 single point of a slab in our DFT code (48 atoms): 95 s on 16 vCPUs (Intel Xeon)."]}